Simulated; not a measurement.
{"formula": "Ca2MnRhO6", "space_group": "P2_1/m", "property": "electric field gradients and quadrupole couplings", "method": {"name": "r²SCAN+U (U = 1.7 eV on Mn)", "program": "dft", "known_error": "In our tests on 74 crystals, none a known magnet or with a U, 83 quadrupole couplings lay typically 10% from the measured ones, but small ones can be far off, and in four salts with nearly degenerate d orbitals Fe's Mössbauer splittings were mostly 1.6 to 3 times too large."}, "notes": ["The gradients are for atoms at rest. Vzz is the tensor's principal value of largest size. A coupling is the size of eQVzz/h, for the isotope's tabulated quadrupole moment Q (Stone, IAEA, INDC(NDS)-0833, 2021). A site's number counts its element's sites in the structure's order.", "The gradients are those of the magnetic state, whose order, uneven filling of the orbitals or slight distortion can give a site a gradient or an asymmetry that the structure's symmetry forbids. Where it makes a site's atoms differ, the largest is given. An NQR line leaves out the hyperfine field of that order, which would split it.", "The remaining notes are on the crystal's structure and ground state.", "r²SCAN+U can choose the wrong magnetic order, or give one to a crystal that really has none."], "caution": "The crystal's structure or ground state is in some doubt; see the notes after the results.", "structure": {"cell": {"a": 5.289, "b": 7.548, "c": 5.442, "beta": 90.07}, "sites": [["Ca", "2e", 0.0191, 0.25, 0.5565], ["Ca", "2e", 0.4909, 0.25, 0.0518], ["Mn", "2a", 0, 0, 0], ["Rh", "2d", 0.5, 0, 0.5], ["O", "2e", 0.597, 0.25, 0.4726], ["O", "2e", 0.918, 0.25, 0.9768], ["O", "4f", 0.1964, 0.0462, 0.29], ["O", "4f", 0.2951, 0.0449, 0.8026]], "relaxed_in": "r²SCAN+U (U = 1.7 eV on Mn)", "starting_structure": "a calculated one from the Open Quantum Materials Database"}, "values": {"sites": {"Ca1": {"Vzz_1e21_V_per_m2": -2.33, "asymmetry": 0.12, "isotope": "43Ca", "quadrupole_coupling_size_MHz": 2.3, "highest_NQR_line_MHz": 0.493}, "Ca2": {"Vzz_1e21_V_per_m2": -2.48, "asymmetry": 0.56, "isotope": "43Ca", "quadrupole_coupling_size_MHz": 2.44, "highest_NQR_line_MHz": 0.507}, "Mn": {"Vzz_1e21_V_per_m2": 0.53, "asymmetry": 0.77, "Vzz_axis": "at 76° to its shortest bond (to O)", "isotope": "55Mn", "quadrupole_coupling_size_MHz": 4.27, "highest_NQR_line_MHz": 1.17}, "Rh": {"Vzz_1e21_V_per_m2": 9.63, "asymmetry": 0.36}, "O1": {"Vzz_1e21_V_per_m2": 11.1, "asymmetry": 0.03, "isotope": "17O", "quadrupole_coupling_size_MHz": 6.88, "highest_NQR_line_MHz": 2.06}, "O2": {"Vzz_1e21_V_per_m2": 11.0, "asymmetry": 0.26, "isotope": "17O", "quadrupole_coupling_size_MHz": 6.81, "highest_NQR_line_MHz": 2.02}, "O3": {"Vzz_1e21_V_per_m2": 11.5, "asymmetry": 0.1, "isotope": "17O", "quadrupole_coupling_size_MHz": 7.11, "highest_NQR_line_MHz": 2.13}, "O4": {"Vzz_1e21_V_per_m2": 11.5, "asymmetry": 0.08, "isotope": "17O", "quadrupole_coupling_size_MHz": 7.11, "highest_NQR_line_MHz": 2.13}}}, "ground_state": {"method": "r²SCAN+U", "program": "dft", "energy_above_hull_meV_per_atom": 36, "magnetic_order": "ferrimagnetic"}, "notes_on_the_results": {"notes": ["By Löwdin's projections, Mn's d orbitals hold 4.98 electrons, and dxy + dx²−y² − (dxz + dyz)/2 − dz² is +0.01, with z along the axis of Vzz. These counts move charge from anions to cations, so they compare only between sites with like neighbours, and to about 0.03 electron. A positive imbalance makes Vzz more positive, but uneven p orbitals, which aren't counted, often outweigh it.", "At Ca1, Ca2, Rh, O1, O2, O3 and O4, a coarser mesh of k-points may change the gradient by up to a quarter, or by 0.04 × 10²¹ V/m² where it is small.", "The remaining notes are on the crystal's structure and ground state.", "The electrons with a U may settle in several states, and this is the lowest that a search found in this cell.", "The crystal comes out as a metal with its U, which suits insulators: a U favours moments, and an order of charges or orbitals that would open a gap can be missed.", "The ground state leaves out spin–orbit coupling, which is strong on Rh, and can change or remove the moments, and with them the order and any gap."]}, "run_times": {"this_property": ["r²SCAN+U single point with electric field gradients, 2 runs (20 atoms, spin-polarised): 94 s (420 k-points) and 2.2 min (840 k-points) on 16 vCPUs (AMD EPYC).", "r²SCAN+U single point (20 atoms, 400 k-points, spin-polarised): 1.9 min on 16 vCPUs (AMD EPYC).", "Together these used 90 vCPU-minutes."]}}